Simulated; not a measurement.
{"formula": "La5Ge2C2", "space_group": "Pbam", "property": "a calculation that gave no result", "of": {"calculation": "a search for hops corrected by DFT", "settings": {"ion": "La", "by": "vacancy", "directions": 1}}, "method": {"name": "a search for hops corrected by DFT, for the crystal as relaxed in r²SCAN", "program": "UPET 0.3.1, and the DFT code"}, "notes": ["The remaining notes are on the crystal's structure and ground state.", "r²SCAN can give a metal moments that are too large, or that the real one lacks, and can choose the wrong order."], "caution": "The crystal's structure or ground state is in some doubt; see the notes after the results.", "structure": {"cell": {"a": 8.242, "b": 12.995, "c": 4.321}, "sites": [["La", "2a", 0, 0, 0], ["La", "4g", 0.1768, 0.289, 0], ["La", "4h", 0.1648, 0.5623, 0.5], ["Ge", "4h", 0.0417, 0.8281, 0.5], ["C", "4g", 0.0422, 0.4542, 0]], "relaxed_in": "r²SCAN", "starting_structure": "a measured one from the Crystallography Open Database"}, "ground_state": {"method": "r²SCAN", "program": "dft", "energy_above_hull_meV_per_atom": 0, "magnetic_order": "antiferromagnetic"}, "notes_on_the_results": {"notes": ["No barrier is given for La by vacancies, since DFT didn't settle the saddle in 10 steps from the learned potential's structure. The search ran in the learned potential PET-OMat, in a supercell of 72 atoms that repeats every 11.9 Å, with the crystal's lattice held. The vacancy is neutral, since the crystal is a metal. As the potential relaxes it in this supercell, without DFT, the vacancy is lowest at La3. It is 0.14 eV higher when split, with one La between two empty sites, La3 and La3, that lie 3.16 Å apart (that La has 4 C at 2.66 Å and 1 Ge at 3.73 Å); and 0.62 eV higher at La1. A plain vacancy at La2 isn't stable. In r²SCAN, La3 is the lowest, and the split form on La3/La3 is 0.21 eV higher and La1 is 0.64 eV higher. Energies are counted from the vacancy's lowest form, and the potential's values, in the same supercell, are in brackets. Those values and all of the potential's other figures below come from structures that the potential relaxed and DFT didn't. The vacancy's hop calculated in r²SCAN is one from La3 to La1, of 3.60 Å, with its saddle at 1.09 eV (0.83). DFT's steps broke off before they had settled the saddle at 1.09 eV, so that energy is only the last step's, and is no result. The potential's own energies, on structures that it relaxed and DFT didn't, give 0.83 eV in this supercell. Taken as they stand, DFT's give a path along c at 1.09 eV. That figure comes from a run that broke down, so it is no result. The potential's own figures are also in doubt, since the top of a hop that may decide the barrier changes from 0.83 to 0.62 eV between supercells of 72 and 288 atoms. Within one search, any second potential only recalculates the energies, with no atom moved, and its figures aren't given here.", "The remaining notes are on the crystal's structure and ground state.", "Its volume ends 6% smaller and its cell's a ends 7% shorter than in the measured structure from which it began, which is beyond the usual error."]}, "run_times": {"this_calculation": ["The learned potential PET-OMat, relaxations and nudged elastic bands for a vacancy's hops, then single points of the smaller cell in MACE-MPA-0 (71 atoms, at least 23 paths, minima and saddles relaxed again with 287 atoms): 4.4 h on 16 vCPUs (AMD EPYC).", "The learned potential PET-OMat, finite-difference Hessian to precondition DFT's steps, 4 runs (71 atoms): 38 to 39 s each on 4 vCPUs (AMD EPYC), summing to 2.6 min.", "r²SCAN single point, 22 runs (71 atoms, 32 k-points, spin-polarised): 4.1 to 19 min each on 16 vCPUs, summing to 3.3 h.", "Together these used 124 vCPU-hours."]}}